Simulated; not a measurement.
{"formula": "Sc3Ru3SiP2", "space_group": "P-62m", "property": "electric field gradients and quadrupole couplings", "method": {"name": "r²SCAN", "program": "dft", "known_error": "In our tests on 74 crystals, 83 quadrupole couplings of various elements lay typically 10% from the measured ones, and within 25% four times in five, though small ones can be far off."}, "notes": ["The gradients are for atoms at rest. Vzz is the tensor's principal value of largest size. A coupling is the size of eQVzz/h, for the isotope's tabulated quadrupole moment Q (Stone, IAEA, INDC(NDS)-0833, 2021)."], "caution": "Some of these results are doubtful; see the notes after them.", "values": {"sites": {"Sc": {"Vzz_1e21_V_per_m2": -1.91, "asymmetry": 0.54, "Vzz_axis": "at right angles to c (towards a neighbouring Si)", "isotope": "45Sc", "quadrupole_coupling_size_MHz": 10.1, "highest_NQR_line_MHz": 2.11}, "Ru": {"Vzz_1e21_V_per_m2": 3.26, "asymmetry": 0.19, "isotope": "101Ru", "quadrupole_coupling_size_MHz": 36.3, "highest_NQR_line_MHz": 10.8}, "Si": {"Vzz_1e21_V_per_m2": -1.46, "asymmetry": 0.0}, "P": {"Vzz_1e21_V_per_m2": -3.91, "asymmetry": 0.0}}}, "structure": {"cell": {"a": 6.605, "c": 3.589}, "sites": [["Sc", "3f", 0.4115, 0, 0], ["Ru", "3g", 0.752, 0, 0.5], ["Si", "1a", 0, 0, 0], ["P", "2d", "1/3", "2/3", 0.5]], "relaxed_in": "r²SCAN", "starting_structure": "a calculated one, made by putting other elements into a structure from the Materials Project or the Crystallography Open Database and relaxing it with the learned potential PET-OMat"}, "ground_state": {"method": "r²SCAN", "program": "dft", "energy_above_hull_meV_per_atom": 0, "magnetic_order": "none"}, "notes_on_the_results": {"notes": ["At Ru, Si and P, a coarser mesh of k-points may change the gradient by up to a quarter, or by 0.04 × 10²¹ V/m² where it is small."]}, "run_times": {"this_property": ["r²SCAN single point with electric field gradients (9 atoms, 3,381 k-points): 15 s on 16 vCPUs (AMD EPYC).", "r²SCAN single point with electric field gradients (9 atoms, 1,800 k-points): 30 s on 4 vCPUs (AMD EPYC).", "Together these used 6.0 vCPU-minutes."]}}